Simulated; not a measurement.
{"material": "amorphous Si₀.₆Al₀.₄O₁.₈ on Si", "family": "amorphous insulators on silicon, germanium and other cubic channels", "design": {"channel": "Si", "host": "Si", "guest": "Al", "share": 0.4, "nitrogen": 0}, "what": "one cell of amorphous Si₀.₆Al₀.₄O₁.₈", "formula": "Al16O72Si24", "method": "Quenched from the melt with the learned potential PET-MAD, which also gave the vibrations, and relaxed with its cell in r²SCAN (our DFT code). The gap with vibrations is from one snapshot, so its difference from the gap at rest is noisy. A gap is at Γ. It passes over one filled level for every 20 anions, and up to as many empty ones that are spread over fewer than ten atoms. The optical permittivity is from r²SCAN in VASP.", "check_against_measurements": {"summary": "This method failed its check, against internal photoemission from one group on 12 channels and photoemission from seven groups on silicon. Between channels, a change in the insulator's conduction edge over the channel's valence edge was 0.68 eV off (root mean square), where 0.5 was allowed and predicting no change gives 0.70. A change of insulator was 0.69 eV off for electrons, against 0.64, and 0.87 for holes, against 0.92. Without silica, both were about twice as far off as predicting no change. Against internal photoemission, the conduction edges of insulators other than silica lay 0.5 eV too low on silicon, on average, and 0.5 eV too high on germanium. Barriers for holes were 0.7 eV too high on average, and Al₂O₃'s and HfO₂'s on silicon 0.9 to 2.3 eV too high. Nine of the alloy channels weren't compared, SiGe among them. The channel's gap, which the barrier for electrons subtracts, is unchecked, as are the density, the permittivity and the bonds.", "properties": {}}, "caveats": ["By our own rule, a cell is partly crystallised if its cations' strongest Bragg peak is over half a perfect crystal's. Glassy ones have 0.15 to 0.4 of it, and some lie between.", "The hybrid's gaps of these glasses can miss those of real films by about 2 eV either way. Silica's is 9.9 eV against a measured 8.9 (Afanas'ev and Stesmans, 2000)."], "quench_ps": 13.8, "partly_crystallised": false, "density_g_cm3": 2.287, "optical_permittivity_zz": 2.185, "gap_ev": {"r2scan": 5.149, "hse06": 6.244, "dielectric_dependent_pbe0": 9.144, "dielectric_dependent_pbe0_with_vibrations": 8.674}, "cations": {"Al": {"anions_around": 4.438, "median_bond_angstrom": 1.805}, "Si": {"anions_around": 4.0, "median_bond_angstrom": 1.618}}, "largest_force_left_ev_angstrom": 0.043, "structure_from_learned_potential": {"lattice_angstrom": [[11.967, 0.0, 0.0], [0.0, 11.967, 0.0], [0.0, 0.0, 11.967]], "sites_fractional": [["O", 0.3236, 0.1329, 0.4032], ["O", 0.0156, 0.8588, 0.8757], ["O", 0.9548, 0.3262, 0.4043], ["O", 0.8207, 0.4343, 0.2683], ["Si", 0.5927, 0.1722, 0.2766], ["Si", 0.663, 0.2294, 0.0607], ["Al", 0.5624, 0.2172, 0.6721], ["Si", 0.5281, 0.0711, 0.8966], ["O", 0.3479, 0.5852, 0.0065], ["O", 0.5633, 0.7596, 0.4384], ["O", 0.2116, 0.8771, 0.7684], ["Si", 0.8227, 0.3365, 0.9095], ["O", 0.4799, 0.1917, 0.5395], ["O", 0.7223, 0.7965, 0.7459], ["O", 0.0928, 0.1995, 0.5166], ["Si", 0.6185, 0.7057, 0.7437], ["Al", 0.3184, 0.984, 0.4717], ["O", 0.899, 0.6717, 0.9286], ["O", 0.0409, 0.9683, 0.6383], ["Al", 0.0194, 0.3225, 0.0402], ["O", 0.3683, 0.478, 0.2103], ["Al", 0.0281, 0.2907, 0.7707], ["O", 0.5255, 0.4741, 0.8642], ["Si", 0.625, 0.4555, 0.7779], ["O", 0.1902, 0.9733, 0.9638], ["O", 0.2177, 0.7616, 0.3191], ["Si", 0.2848, 0.5108, 0.1079], ["O", 0.6158, 0.6326, 0.258], ["O", 0.193, 0.7501, 0.9435], ["O", 0.9709, 0.3326, 0.641], ["O", 0.4643, 0.5603, 0.3921], ["O", 0.0119, 0.74, 0.2805], ["O", 0.4289, 0.7457, 0.2729], ["Al", 0.1209, 0.7899, 0.4214], ["O", 0.5943, 0.3543, 0.6944], ["O", 0.7374, 0.4202, 0.8486], ["O", 0.0333, 0.5155, 0.3328], ["O", 0.904, 0.2649, 0.8353], ["O", 0.1378, 0.2012, 0.7327], ["Si", 0.1491, 0.8665, 0.8857], ["Si", 0.6815, 0.6916, 0.1518], ["Si", 0.9492, 0.403, 0.292], ["O", 0.0125, 0.3685, 0.1804], ["Si", 0.9757, 0.9727, 0.5252], ["O", 0.3462, 0.6437, 0.8118], ["O", 0.6077, 0.0759, 0.3681], ["O", 0.3032, 0.4037, 0.8373], ["O", 0.5152, 0.1212, 0.7732], ["Si", 0.9171, 0.7467, 0.1842], ["O", 0.6356, 0.355, 0.1045], ["Si", 0.2312, 0.335, 0.925], ["Al", 0.7534, 0.028, 0.6172], ["Si", 0.3191, 0.7043, 0.9275], ["O", 0.2506, 0.0577, 0.5985], ["O", 0.9457, 0.6142, 0.1386], ["O", 0.0573, 0.1847, 0.0516], ["O", 0.5706, 0.7102, 0.867], ["Si", 0.3193, 0.8232, 0.2616], ["Al", 0.3487, 0.0874, 0.2556], ["O", 0.2478, 0.5255, 0.3859], ["Si", 0.3673, 0.477, 0.3466], ["Si", 0.7322, 0.906, 0.8269], ["O", 0.7873, 0.7574, 0.2132], ["Al", 0.8625, 0.5658, 0.0215], ["O", 0.6484, 0.5764, 0.7128], ["O", 0.1848, 0.586, 0.1499], ["O", 0.6044, 0.7809, 0.0884], ["Si", 0.3706, 0.2433, 0.4752], ["O", 0.2732, 0.0695, 0.1323], ["O", 0.6775, 0.1511, 0.1706], ["O", 0.4666, 0.1629, 0.2292], ["Si", 0.919, 0.8021, 0.9516], ["Al", 0.1805, 0.119, 0.0248], ["O", 0.5353, 0.7661, 0.6504], ["O", 0.0944, 0.3525, 0.9002], ["Al", 0.3907, 0.514, 0.8608], ["O", 0.7802, 0.2427, 0.996], ["O", 0.1098, 0.4287, 0.5177], ["O", 0.9005, 0.4217, 0.9916], ["Si", 0.1905, 0.1819, 0.6129], ["Al", 0.5692, 0.0664, 0.5036], ["Si", 0.5522, 0.8443, 0.5425], ["Al", 0.6895, 0.3864, 0.2347], ["Al", 0.5447, 0.8141, 0.9616], ["Al", 0.3235, 0.9484, 0.0352], ["O", 0.2406, 0.3977, 0.0492], ["O", 0.7303, 0.5913, 0.0768], ["O", 0.1004, 0.6583, 0.4865], ["O", 0.2609, 0.207, 0.9414], ["Al", 0.069, 0.6138, 0.223], ["O", 0.6631, 0.1385, 0.5983], ["O", 0.3397, 0.9483, 0.3238], ["Si", 0.1258, 0.5362, 0.4417], ["O", 0.6548, 0.9339, 0.5515], ["O", 0.2996, 0.8497, 0.1355], ["O", 0.3965, 0.8124, 0.9577], ["O", 0.584, 0.1681, 0.971], ["Al", 0.1813, 0.931, 0.6424], ["O", 0.3859, 0.3517, 0.3971], ["O", 0.6236, 0.2966, 0.325], ["O", 0.7788, 0.007, 0.7557], ["O", 0.8058, 0.8741, 0.9336], ["Si", 0.0253, 0.3207, 0.5209], ["O", 0.953, 0.8265, 0.0823], ["O", 0.862, 0.0346, 0.5223], ["Si", 0.5182, 0.6751, 0.3423], ["O", 0.2221, 0.8725, 0.5124], ["O", 0.0168, 0.8977, 0.4272], ["O", 0.428, 0.02, 0.9658], ["O", 0.4586, 0.9501, 0.5216], ["O", 0.6071, 0.9433, 0.8878], ["O", 0.2866, 0.271, 0.5768]]}, "structure_after_r2scan": {"lattice_angstrom": [[12.047, 0.044, -0.182], [0.044, 11.229, -0.146], [-0.182, -0.146, 12.124]], "sites_fractional": [["O", 0.3178, 0.1211, 0.4064], ["O", 0.0152, 0.8675, 0.8813], ["O", 0.9515, 0.33, 0.4043], ["O", 0.8218, 0.4558, 0.2715], ["Si", 0.5893, 0.1964, 0.2778], ["Si", 0.6626, 0.243, 0.0635], ["Al", 0.5502, 0.2122, 0.6825], ["Si", 0.5306, 0.0777, 0.9029], ["O", 0.3393, 0.5639, 0.0116], ["O", 0.5786, 0.756, 0.4114], ["O", 0.2033, 0.8555, 0.7614], ["Si", 0.8305, 0.3222, 0.9147], ["O", 0.4721, 0.1905, 0.548], ["O", 0.7261, 0.8021, 0.7466], ["O", 0.0802, 0.1773, 0.52], ["Si", 0.6194, 0.7142, 0.7382], ["Al", 0.3248, 0.9705, 0.4707], ["O", 0.9127, 0.6713, 0.9356], ["O", 0.0522, 0.976, 0.6271], ["Al", 0.0385, 0.3267, 0.051], ["O", 0.3475, 0.465, 0.2156], ["Al", 0.0235, 0.283, 0.7703], ["O", 0.5418, 0.4801, 0.8894], ["Si", 0.6303, 0.4556, 0.7956], ["O", 0.1994, 0.9571, 0.9604], ["O", 0.1918, 0.749, 0.3033], ["Si", 0.2682, 0.4991, 0.1101], ["O", 0.6154, 0.6097, 0.2372], ["O", 0.1811, 0.7239, 0.9319], ["O", 0.9696, 0.3305, 0.6408], ["O", 0.4738, 0.5441, 0.3864], ["O", 0.9926, 0.7659, 0.2964], ["O", 0.414, 0.7178, 0.2693], ["Al", 0.1042, 0.8112, 0.412], ["O", 0.5805, 0.3562, 0.711], ["O", 0.7471, 0.4138, 0.8541], ["O", 0.0411, 0.5266, 0.3337], ["O", 0.9047, 0.2471, 0.8336], ["O", 0.1379, 0.1952, 0.7317], ["Si", 0.1468, 0.8518, 0.8782], ["Si", 0.6785, 0.6957, 0.1376], ["Si", 0.948, 0.4137, 0.2935], ["O", 0.0112, 0.3639, 0.1891], ["Si", 0.0028, 0.0354, 0.5173], ["O", 0.3453, 0.6175, 0.8155], ["O", 0.6201, 0.1071, 0.3753], ["O", 0.3176, 0.3745, 0.8493], ["O", 0.4956, 0.1215, 0.7822], ["Si", 0.9069, 0.7627, 0.191], ["O", 0.6481, 0.38, 0.1001], ["Si", 0.2277, 0.3149, 0.9214], ["Al", 0.7686, 0.0372, 0.6127], ["Si", 0.3089, 0.6821, 0.9266], ["O", 0.263, 0.0463, 0.604], ["O", 0.9481, 0.6251, 0.1502], ["O", 0.0604, 0.1761, 0.052], ["O", 0.5517, 0.7407, 0.8453], ["Si", 0.3058, 0.8028, 0.2555], ["Al", 0.3493, 0.0793, 0.2598], ["O", 0.2523, 0.537, 0.4018], ["Si", 0.3605, 0.4737, 0.3497], ["Si", 0.7425, 0.9201, 0.8259], ["O", 0.7752, 0.7699, 0.2096], ["Al", 0.8749, 0.5655, 0.0278], ["O", 0.6539, 0.5757, 0.7267], ["O", 0.1697, 0.5834, 0.1428], ["O", 0.5918, 0.7829, 0.0789], ["Si", 0.3619, 0.2377, 0.4816], ["O", 0.2813, 0.0588, 0.1319], ["O", 0.6663, 0.1616, 0.1719], ["O", 0.4613, 0.1662, 0.2417], ["Si", 0.9234, 0.8114, 0.9593], ["Al", 0.1795, 0.102, 0.0285], ["O", 0.5523, 0.7559, 0.6244], ["O", 0.0964, 0.3469, 0.8912], ["Al", 0.4031, 0.4914, 0.8732], ["O", 0.7759, 0.229, 0.9955], ["O", 0.1084, 0.4305, 0.5191], ["O", 0.9125, 0.4127, 0.9964], ["Si", 0.1917, 0.1699, 0.6176], ["Al", 0.5769, 0.0736, 0.5012], ["Si", 0.5716, 0.8393, 0.5223], ["Al", 0.6814, 0.4357, 0.2316], ["Al", 0.53, 0.8356, 0.9552], ["Al", 0.3282, 0.9306, 0.0364], ["O", 0.2154, 0.3782, 0.0515], ["O", 0.739, 0.5963, 0.0652], ["O", 0.0922, 0.6765, 0.4886], ["O", 0.2594, 0.1803, 0.9397], ["Al", 0.0789, 0.643, 0.2344], ["O", 0.6574, 0.1384, 0.6126], ["O", 0.336, 0.9302, 0.3216], ["Si", 0.1264, 0.5466, 0.4469], ["O", 0.6733, 0.9336, 0.5345], ["O", 0.2869, 0.8285, 0.1313], ["O", 0.3837, 0.7962, 0.9606], ["O", 0.5673, 0.1913, 0.9771], ["Al", 0.1831, 0.9129, 0.635], ["O", 0.3743, 0.3434, 0.3995], ["O", 0.6111, 0.3358, 0.3114], ["O", 0.7953, 0.0159, 0.7505], ["O", 0.8104, 0.8845, 0.9353], ["Si", 0.0182, 0.3234, 0.5214], ["O", 0.9487, 0.843, 0.0914], ["O", 0.8764, 0.0714, 0.5281], ["Si", 0.5213, 0.6593, 0.3279], ["O", 0.2282, 0.8583, 0.5041], ["O", 0.0443, 0.9577, 0.4146], ["O", 0.4548, 0.9895, 0.9775], ["O", 0.4722, 0.9461, 0.5073], ["O", 0.6236, 0.9648, 0.8848], ["O", 0.2726, 0.2714, 0.5742]]}, "run_times": ["r²SCAN and HSE06 on the channel's crystal in our DFT code (8 atoms): 26 s on 16 vCPUs (Intel Xeon).", "melt, quench and vibrations of the glass with PET-MAD, 6 runs (112 atoms): 2,626 to 3,510 s each on 4 vCPUs (AMD EPYC).", "r²SCAN relaxation of the glass in our DFT code, 6 runs (112 atoms): 91 to 248 s each on 16 vCPUs (AMD EPYC, Intel Xeon).", "levels of the glass in our DFT code, once with HSE06 and twice with dielectric-dependent PBE0, 6 runs (112 atoms): 170 to 353 s each on 16 vCPUs (AMD EPYC, Intel Xeon).", "melt and quench of the insulator on the channel with PET-MAD, 10 runs (230 atoms): 615 to 1,638 s each on 16 vCPUs (AMD EPYC, Intel Xeon).", "r²SCAN relaxation of the stack in our DFT code, 10 runs (230 atoms): 95 to 227 s each on 16 vCPUs (AMD EPYC, Intel Xeon)."]}